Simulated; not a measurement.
{"formula": "LaNiAuAl2", "space_group": "P4/nmm", "property": "plasma frequency and Fermi velocity", "method": {"name": "r²SCAN", "program": "The DFT code and BoltzTraP2 26.3.1", "known_error": "In our tests on 28 metals, its plasma frequencies missed the measured ones by 13% in the median and were mostly too high, most of all in the magnets Fe and FeSn, at 1.7 and 2.6 times the measured."}, "notes": ["BoltzTraP2 interpolated the bands from 1768 irreducible k-points. The sums over the Fermi surface are at 300 K, without spin–orbit coupling. The plasma frequency is Drude's, unscreened. All electrons are taken to have one mean free path λ, which isn't calculated. Correlations that make electrons heavier are left out."], "structure": {"origin_choice": 2, "cell": {"a": 4.35, "c": 10.197}, "sites": [["La", "2c", 0.25, 0.25, 0.2338], ["Ni", "2a", 0.75, 0.25, 0], ["Au", "2c", 0.25, 0.25, 0.6407], ["Al", "2b", 0.75, 0.25, 0.5], ["Al", "2c", 0.25, 0.25, 0.8969]], "relaxed_in": "r²SCAN", "starting_structure": "a calculated one from the Open Quantum Materials Database"}, "values": {"plasma_frequency_eV": 4.14, "rms_fermi_velocity_1e5_m_per_s": 4.28, "resistivity_times_mean_free_path_1e-16_ohm_m2": 13.3, "lowest_plasma_frequency_eV": 3.09, "highest_plasma_frequency_eV": 4.58, "resistivity_times_mean_free_path_along_best_axis_1e-16_ohm_m2": 10.5, "resistivity_times_mean_free_path_along_worst_axis_1e-16_ohm_m2": 29.0}, "ground_state": {"method": "r²SCAN", "program": "dft", "energy_above_hull_meV_per_atom": 76, "magnetic_order": "none"}, "notes_on_the_results": {"notes": ["The plasma frequency is 4.58 eV in the ab plane and 3.09 along c, with a root mean square of 4.14. On their own k-mesh, these sums have 0.69 states per eV and atom at the Fermi level.", "The resistivity times λ is 10.5 × 10⁻¹⁶ Ω m² in the ab plane and 29.0 along c, with a harmonic mean of 13.3."]}, "run_times": {"this_property": ["r²SCAN single point with band energies (10 atoms, 256 k-points, bands at 50 k-points): 26 s on 4 vCPUs (AMD EPYC).", "r²SCAN single point with band energies, 9 runs (10 atoms, 256 k-points): from 7 s (bands at 276 k-points) to 40 s (bands at 884 k-points) on 16 vCPUs, summing to 2.9 min.", "BoltzTraP2, band interpolation and Boltzmann transport, 5 runs (10 atoms, 8 bands): from 5 s (50 irreducible k-points) to 22 s (1,768 irreducible k-points) on 4 vCPUs (AMD EPYC), summing to 45 s.", "Together these used 50 vCPU-minutes."]}}